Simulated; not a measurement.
{"formula": "BaPd2As2", "space_group": "I4/mmm", "property": "sound speeds, the Debye temperature, and rough estimates of the thermal conductivity", "method": {"name": "Christoffel's equation for sound, starting from the crystal as relaxed in RPBE", "program": "dft", "run_in": "RPBE", "by_quantity": ["Debye temperature, longitudinal speed of sound, transverse speed of sound: RPBE, from the elastic constants"], "in_general": "The elastic constants, from strained cells in the ground state's own method, give the speeds and the Debye temperature. Cahill's model gives the conductivity of a glass, and Slack's formula a rough one for the crystal, with no scattering calculated and the anharmonicity guessed from Poisson's ratio. In our test on 51 measured crystals, with r²SCAN's elastic constants, Slack's was typically off by a factor of 2.6, either way. The ground state's own program gives the stresses. Our own scripts fit the elastic constants to them, and apply the published formulas."}, "caution": "Some of these results are doubtful; see the notes after them.", "structure": {"cell": {"a": 4.576, "c": 10.712}, "sites": [["Ba", "2a", 0, 0, 0], ["Pd", "4d", 0, 0.5, 0.25], ["As", "4e", 0, 0, 0.3679]], "relaxed_in": "RPBE", "starting_structure": "a calculated one from the Materials Project"}, "values": {"longitudinal_sound_speed_of_a_polycrystal_in_km/s": 3.61, "shear_sound_speed_of_a_polycrystal_in_km/s": 2.01, "Debye_mean_of_the_sound_speeds_in_km/s": 2.22, "highest_sound_speed_in_any_direction_in_km/s": 4.01, "lowest_sound_speed_in_any_direction_in_km/s": 1.61, "acoustic_impedance_of_a_polycrystal_in_MRayl": 26.7, "Debye_temperature_from_the_elastic_constants_in_K": 234, "least_lattice_thermal_conductivity_at_300_K_by_Cahill's_model_in_W/(m_K)": 0.51, "lattice_thermal_conductivity_at_300_K_by_Slack's_formula_in_W/(m_K)": null}, "notes_on_the_results": {"notes": ["Sound, from the elastic constants by the DFT code's RPBE: in a polycrystal 3.61 km/s lengthwise and 2.01 in shear, from a bulk modulus of 56.5 GPa, a shear modulus of 30.0 GPa and a density of 7.40 g/cm³. Its acoustic impedance is 26.7 MRayl.", "The three waves' speeds in km/s are 4.01, 2.22 and 1.70 along a; 3.00, 2.22 and 2.22 along c. Over all directions they range from 1.61 to 4.01.", "Debye temperature: 234 K, from a mean speed of 2.22 km/s, which is over the single crystal's directions and weights the slowest waves most.", "Cahill's model gives 0.51 W/(m K) at 300 K for the conductivity that its lattice would have as a glass, which is roughly the least that it could have.", "In RPBE it is a metal, whose electrons carry and scatter heat, so Slack's estimate is left out.", "A strain moves atoms by up to 0.14 Å, so a constant may depend on the strain's size."]}, "run_times": {"this_calculation": ["RPBE relaxation in a fixed cell for the elastic constants, 11 runs (5 atoms, 15×15×15 k-mesh): from 11 s (3 steps) to 5.2 min (12 steps) on 16 vCPUs, summing to 19 min.", "RPBE single point for the elastic constants (5 atoms, 15×15×15 k-mesh): 26 s on 4 vCPUs (Intel Xeon).", "Together these used 5.1 vCPU-hours."]}}